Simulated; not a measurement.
{"film": "amorphous In–Ga oxide (In:Ga = 1:1)", "defect": "none", "method": "Plane-wave PAW DFT in VASP 6.6.1, with the potentials In_d, Ga_d_GW, Zn, O and H, at 450 eV, in a periodic amorphous cell of about 72 metal atoms, made self-consistent at the one k-point (¼, ¼, ¼). Each run begins with a rough one in PBEsol, which in a charged cell gives a BRMIX warning, as it starts from neutral atoms. Every run is a single point at a structure that r²SCAN relaxed in our DFT code, in a cell that a learned potential had quenched. r²SCAN and LAK are meta-GGAs, and HSE06 is a screened hybrid. A shift is a core electron's binding energy, as XPS sees it, less its element's mean in the perfect cell. An initial-state shift has no hole, and is that of the depth of r²SCAN's 1s level, for the metals too. A shift with the hole comes from the cost in total energy of taking an electron from one atom's O 1s, In 3d, Ga 2p or Zn 2p shell and out of the cell, while the valence electrons relax, without spin, and the atoms and the other core electrons are held. That cost less the 1s level's depth is set against its mean over eight O, or two atoms of that metal, drawn at random from the perfect cell, and the difference is added to the initial-state shift. So a cell's drawn atoms of one element have the same mean shift in every method, and the methods' agreement on the metals is partly by construction. The crystals were relaxed in r²SCAN in VASP, and then run likewise. In, Ga and Zn count as bonded to O within 2.65, 2.35 and 2.5 Å, and to H within 2.45, 2.2 and 2.25, and H to O within 1.3.", "film's_making": "The film is modelled by 8 cubic, periodic and stoichiometric cells of 180 atoms, with no surface and no hydrogen of their own. A learned potential cooled each from a melt, at 10 K/ps from 1,900 to 700 K, at no pressure. r²SCAN relaxed the cells to zero pressure, though a cube keeps a shear stress of about 1 GPa, and aged them: it put a vacancy (neutral, and +2) or a proton at each O, or a hydride beside each metal atom, relaxed, undid that and relaxed again, and kept any form that was over 0.04 eV lower with no O–O or metal–metal bond. A wider search can still find lower ones. A sputtered or ALD film isn't made so, and its structure may differ.", "known_errors": "An initial-state shift can have the wrong sign beside a defect: in our first 450 or so defects, r²SCAN's hole added 0.4 to 1.0 eV at a hydroxyl, and took 0.3 to 1.0 eV from a metal with trapped electrons, 0.2 ± 0.1 from a hydride's metal and 0.1 ± 0.2 from an O beside a vacancy. Beside a charged defect that was alone, with no free carriers, the shifts would be roughly 0.2 eV higher for each positive charge and lower for each negative one, which can be 100% of them, and that isn't added. The few drawn atoms leave the zero of the shifts with a hole unsure by about 0.04 eV, or 8% of a shift of 0.5 eV. In five defects' cells, a cutoff of 600 eV or four k-points moved r²SCAN's shifts by at most 0.01 eV, or 2% of their mean size. Between gases, such shifts were within about 5% of those of PySCF with all electrons, though each metal had only two or three gases. No larger cell was tried, and no second code has repeated a film.", "lab_check": "Against hydroxyls' measured O 1s shifts in eight crystalline hydroxides and oxyhydroxides, r²SCAN's were 14% (0.16 eV) off on average, mostly too small, which passes our bar of 25%. LAK's and HSE06's were 12% off. In amorphous InGaZnO₄, ZnGa₂O₄ and ZnAl₂O₄, seven separations of O 1s from a metal's line, less the same in that metal's own oxide, were 92% (0.23 eV) off in r²SCAN, which misses that bar, though the sources themselves scatter by 0.1 to 0.3 eV. The shifts of metal–metal bonds in GaSe and InSe had the right sign and were 33% too small, but are too few for a test. No shift at a vacancy or a hydride was checked.", "series": "XPS shifts: perfect cells of amorphous In–Ga oxide (In:Ga = 1:1)", "cell": {"name": "cell 5", "atoms": "In36 Ga36 O108", "side_Å": 13.21, "film's_density_g/cm³": 6.02}, "atoms": [{"line": "In 3d of atom 9", "neighbours": "O at 2.10, 2.12, 2.13, 2.19, 2.22 and 2.45 Å; nearest metal Ga at 3.02 Å", "initial-state_shift_in_r²SCAN_eV": 0.02, "shift_with_the_hole_eV": {"r²SCAN": -0.05, "LAK": -0.02, "HSE06": -0.03}}, {"line": "In 3d of atom 11", "neighbours": "O at 2.09, 2.10, 2.13, 2.14, 2.26 and 2.28 Å; nearest metal Ga at 2.99 Å", "initial-state_shift_in_r²SCAN_eV": -0.8, "shift_with_the_hole_eV": {"r²SCAN": -0.74, "LAK": -0.77, "HSE06": -0.75}}, {"line": "Ga 2p of atom 42", "neighbours": "O at 1.79, 1.83, 1.85 and 1.89 Å; nearest metal In at 2.87 Å", "initial-state_shift_in_r²SCAN_eV": -0.31, "shift_with_the_hole_eV": {"r²SCAN": -0.36, "LAK": -0.35, "HSE06": -0.37}}, {"line": "Ga 2p of atom 53", "neighbours": "O at 1.83, 1.83, 1.85 and 1.85 Å; nearest metal Ga at 3.09 Å", "initial-state_shift_in_r²SCAN_eV": -0.1, "shift_with_the_hole_eV": {"r²SCAN": -0.05, "LAK": -0.06, "HSE06": -0.04}}, {"line": "O 1s of atom 74", "neighbours_(and_how_many_O_each_metal_has)": "Ga at 1.88 Å (4 O), Ga at 1.95 Å (5 O), In at 2.09 Å (5 O)", "initial-state_shift_in_r²SCAN_eV": 0.48, "shift_with_the_hole_eV": {"r²SCAN": 0.55, "LAK": 0.56, "HSE06": 0.59}}, {"line": "O 1s of atom 80", "neighbours_(and_how_many_O_each_metal_has)": "In at 2.04 Å (5 O), In at 2.10 Å (6 O), In at 2.11 Å (6 O)", "initial-state_shift_in_r²SCAN_eV": -1.2, "shift_with_the_hole_eV": {"r²SCAN": -1.23, "LAK": -1.26, "HSE06": -1.26}}, {"line": "O 1s of atom 96", "neighbours_(and_how_many_O_each_metal_has)": "In at 2.13 Å (6 O), In at 2.14 Å (5 O), In at 2.16 Å (6 O)", "initial-state_shift_in_r²SCAN_eV": -0.35, "shift_with_the_hole_eV": {"r²SCAN": -0.62, "LAK": -0.64, "HSE06": -0.63}}, {"line": "O 1s of atom 113", "neighbours_(and_how_many_O_each_metal_has)": "Ga at 1.81 Å (4 O), In at 2.07 Å (6 O), In at 2.17 Å (5 O)", "initial-state_shift_in_r²SCAN_eV": -0.41, "shift_with_the_hole_eV": {"r²SCAN": -0.28, "LAK": -0.27, "HSE06": -0.28}}, {"line": "O 1s of atom 115", "neighbours_(and_how_many_O_each_metal_has)": "Ga at 1.87 Å (4 O), Ga at 2.00 Å (5 O), In at 2.11 Å (4 O), In at 2.56 Å (5 O)", "initial-state_shift_in_r²SCAN_eV": 0.47, "shift_with_the_hole_eV": {"r²SCAN": 0.47, "LAK": 0.48, "HSE06": 0.5}}, {"line": "O 1s of atom 126", "neighbours_(and_how_many_O_each_metal_has)": "Ga at 1.79 Å (4 O), In at 2.11 Å (5 O), In at 2.12 Å (6 O)", "initial-state_shift_in_r²SCAN_eV": -0.21, "shift_with_the_hole_eV": {"r²SCAN": -0.13, "LAK": -0.12, "HSE06": -0.13}}, {"line": "O 1s of atom 140", "neighbours_(and_how_many_O_each_metal_has)": "Ga at 1.94 Å (5 O), Ga at 2.09 Å (6 O), In at 2.22 Å (5 O), In at 2.24 Å (6 O)", "initial-state_shift_in_r²SCAN_eV": 0.37, "shift_with_the_hole_eV": {"r²SCAN": 0.33, "LAK": 0.34, "HSE06": 0.34}}, {"line": "O 1s of atom 164", "neighbours_(and_how_many_O_each_metal_has)": "Ga at 1.83 Å (4 O), Ga at 2.01 Å (6 O), In at 2.11 Å (5 O)", "initial-state_shift_in_r²SCAN_eV": -0.26, "shift_with_the_hole_eV": {"r²SCAN": -0.19, "LAK": -0.17, "HSE06": -0.21}}], "initial-state_shifts_of_all_its_atoms_in_r²SCAN_eV": {"In": {"atoms": 36, "standard_deviation": 0.31, "least": -0.8, "most": 0.65, "mean_by_neighbours,_where_three_or_more_have_them": {"the 20 with 5 O": 0.09, "the 15 with 6 O": -0.16}}, "Ga": {"atoms": 36, "standard_deviation": 0.24, "least": -0.46, "most": 0.43, "mean_by_neighbours,_where_three_or_more_have_them": {"the 23 with 4 O": 0.0, "the 11 with 5 O": 0.04}}, "O": {"atoms": 108, "standard_deviation": 0.39, "least": -1.2, "most": 0.98, "mean_by_neighbours,_where_three_or_more_have_them": {"the 11 with Ga3": 0.34, "the 30 with In2Ga": -0.18, "the 9 with In2Ga2": 0.26, "the 14 with In3": -0.4, "the 8 with In3Ga": 0.03, "the 4 with In4": -0.06, "the 25 with InGa2": 0.1, "the 4 with InGa3": 0.24}}}, "mean_binding_energy_of_O_1s_less_a_metal_line's,_less_the_same_in_its_crystalline_oxide_eV": {"In 3d, against In₂O₃": {"r²SCAN": 0.12, "LAK": 0.14, "HSE06": 0.13}, "Ga 2p, against β-Ga₂O₃": {"r²SCAN": -0.45, "LAK": -0.4, "HSE06": -0.45}}, "mean_seconds_for_one_hole_on_16_vCPUs,_with_the_last_two_starting_from_r²SCAN's_orbitals": {"the start in PBEsol": 321, "r²SCAN": 473, "LAK": 649, "HSE06": 3004}, "run_times": ["r²SCAN ground state, with core levels and field gradients, in VASP (180 atoms): 792 s on 16 vCPUs (Intel Xeon).", "single points with a core hole in r²SCAN, then LAK, then HSE06, in VASP, 12 runs (180 atoms): 2,594 to 6,783 s each on 16 vCPUs (AMD EPYC, Intel Xeon).", "LAK ground state, with core levels and field gradients, in VASP (180 atoms): 625 s on 16 vCPUs (AMD EPYC).", "HSE06 ground state, with core levels and field gradients, in VASP (180 atoms): 3,418 s on 16 vCPUs (AMD EPYC)."]}